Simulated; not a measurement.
{"title": "NH₃(g) + H* → NH₂* + H₂(g), at a surface Al atom on AlN(10-10)", "sort": "exchange with a surface group", "process": "epitaxy on AlN from the vapour, or its doping, pretreatment or contamination", "equation": "NH₃(g) + H* → NH₂* + H₂(g)", "surface": "AlN(10-10): the unreconstructed m-plane. It is clean but for the reacting site. The site is two bonded surface atoms (Al and N), which each bear H. The step takes place at the first of those two atoms. In the equation, * marks a group on the surface.", "molecules": ["ammonia"], "series": [{"series": "exchange with a surface group, as the crystal changes (reaction: NH₃(g) + H* → NH₂* + H₂(g); face: (10-10); cover of the other sites: none; other atom's group: H)", "what_changes": "the crystal", "here": "AlN, at a surface Al atom"}, {"series": "exchange with a surface group, as the reaction changes (crystal: AlN; face: (10-10); cover of the other sites: none; other atom's group: H; at a surface Al atom)", "what_changes": "the reaction", "here": "NH₃(g) + H* → NH₂* + H₂(g)"}, {"series": "exchange with a surface group, as the face changes (reaction: NH₃(g) + H* → NH₂* + H₂(g); crystal: AlN; cover of the other sites: none; other atom's group: H; at a surface Al atom)", "what_changes": "the face", "here": "(10-10)"}], "method": {"slab": "The slab has 6 atomic layers, and was built at the bulk's r²SCAN+rVV10 lattice constants. Its lowest two layers are held, as is the underside's ending of H. The top's reconstruction and cover were chosen, and weren't tested against others. For this record DFT relaxed all but the 48 held atoms of the slab's 114 (Al₄₈N₄₈H₁₈), in a periodic cell of 12.42 by 9.95 Å at 90° (1.23 nm²) that is 22.5 Å high.", "dft": "Plane-wave PAW DFT in our DFT code, with a cutoff of 510 eV (around which the plane waves fade out), a 2×2 mesh of k-points shifted from Γ by 0.5 and 0.5 of a step, Gaussian smearing of 0.02 eV and a dipole correction. Each gas is one molecule in a box, at the same cutoff. Structures were converged on r²SCAN+rVV10's own forces, to 0.03 eV/Å unless a doubt says otherwise, by our optimiser, in which a learned potential only chooses the next point. Each energy is then a single point with a search for lower electronic states, magnetic ones included. The values in HSE06-D3(BJ), rev-vdW-DF2, RPBE and ωB97M-V are such single points on r²SCAN+rVV10's structures, and not those methods' own minima or saddles. RPBE has no dispersion term, so can put a state that dispersion binds, as it does a large adsorbed molecule, far too high.", "search": "Paths were searched with the potential PET-MAD (PET-MAD-S 1.6, learned from r²SCAN without spin), with D3(BJ) added. From 1 choice of reacting atoms it relaxed 112 poses with the bonds half made, tried to climb from 16 of them to saddles, and drove the bonds from 10 other starts, and found 21 paths, repeats included. 2 of the lowest paths were then tried in DFT. The record gives one that runs downhill from the gas if there is one, and otherwise the lowest, preferring those without side reactions. Each saddle has a negative curvature in DFT, and was followed down on both sides. A lower path, or another reaction altogether, may exist. Any barrier between the gas and the path's start wasn't searched for in DFT.", "zero_point_terms": "They are harmonic, from the vibrations of 10 atoms at and around the reacting bonds, with all the others held. Each is for r²SCAN+rVV10's own states, and needn't suit a method whose value is between others.", "warnings": "The optimiser's points go through the program's interface for dynamics, which can warn of a trajectory's energy whenever the search jumps to an unrelated structure. A real change of electronic state at a given structure shows against its single point, and is then listed as a doubt."}, "known_errors": ["This sort of step hasn't been checked against measurements. Where 17 of our saddles' energies from the gas were set against experiments, mostly for small molecules on silicon and metals, r²SCAN+rVV10 was off by 0.38 eV on average (70% of their mean size), and too low in 16. On the same structures the error was 0.30 eV (55%) in rev-vdW-DF2, 0.28 eV (51%) in RPBE.", "In 94 random steps of this kind, a second search with two to four times the tries found a path more than 0.1 eV lower, or one with no barrier, in 6, where barriers averaged 1.0 eV. Six slower ones hadn't ended, and neither search can find a mechanism that wasn't among its routes.", "On our structures, mostly of non-metals, VASP's single points repeated 133 of r²SCAN+rVV10's barriers to 0.008 eV on average (1% of their mean size), and 159 reaction energies to 0.012 eV (1%). A finer k-mesh moved such values by under 0.01 eV on average (under 1%), and by 0.17 eV at most.", "Energies are electronic ones, extrapolated to no smearing, with no zero-point, thermal or entropy terms and no spin–orbit coupling. They hold for this slab and coverage, and the slab's size wasn't varied for this case."], "doubts": ["Some of these results are doubtful; see the notes after them."], "reacting_bonds": {"site_and_mechanism": "the molecule's H atom bonds to the surface group's H atom, and the rest of the molecule stays on the surface", "bonds_to_form": ["H116–H113"], "bonds_to_break": ["N115–H116", "Al2–H113"], "pairs_that_the_search_drew_together": ["N115–Al2"]}, "outcome": "One saddle was found on the path. The path's largest rise is from the adsorbed complex to the products apart.", "values": [{"quantity": "barrier, for a later part of the step", "definition": "The energy of the saddle less that of the adsorbed complex. The path itself starts 0.36 eV above the latter, and no barrier between those two was calculated.", "eV": {"r²SCAN+rVV10": 1.05, "HSE06-D3(BJ)": 1.13, "rev-vdW-DF2": 1.01, "RPBE": 0.95, "ωB97M-V": 1.04}, "agreement": "The slab's 4 methods with dispersion span 0.12 eV, or 11% of r²SCAN+rVV10's value.", "zero_point_term_to_add_eV": {"r²SCAN+rVV10": -0.18}}, {"quantity": "saddle's energy from the gas, for a later part of the step", "definition": "The energy of the saddle less that of the reactants apart. It's negative where the saddle lies below the gas's level.", "eV": {"r²SCAN+rVV10": -1.05, "HSE06-D3(BJ)": -0.99, "rev-vdW-DF2": -0.94, "RPBE": -0.54, "ωB97M-V": -1.01}, "agreement": "The slab's 4 methods with dispersion agree on the sign, and span 0.11 eV, or 10% of r²SCAN+rVV10's value. RPBE, without dispersion, has the same sign as r²SCAN+rVV10.", "zero_point_term_to_add_eV": {"r²SCAN+rVV10": -0.05}}, {"quantity": "reverse barrier, for a part of the step", "definition": "The energy of the saddle less that of the path's end.", "eV": {"r²SCAN+rVV10": 0.04, "HSE06-D3(BJ)": 0.05, "rev-vdW-DF2": 0.04, "RPBE": 0.03, "ωB97M-V": 0.03}, "agreement": "The slab's 4 methods with dispersion span 0.02 eV.", "zero_point_term_to_add_eV": {"r²SCAN+rVV10": -0.02}}, {"quantity": "largest rise", "definition": "Each method's own largest rise from one state to a later one, between the reactants and the products, among the states that it calculated. In r²SCAN+rVV10 it's from the adsorbed complex to the products apart.", "eV": {"r²SCAN+rVV10": 1.29, "HSE06-D3(BJ)": 1.41, "rev-vdW-DF2": 1.19, "RPBE": 0.96, "ωB97M-V": 1.29}, "agreement": "The slab's 4 methods with dispersion span 0.22 eV, or 17% of r²SCAN+rVV10's value.", "zero_point_term_to_add_eV": {"r²SCAN+rVV10": -0.29}}, {"quantity": "adsorption energy", "definition": "The energy of the adsorbed complex less that of the reactants apart. It's negative where the gas binds, before it reacts. Only places near the reacting sites were searched.", "eV": {"r²SCAN+rVV10": -2.1, "HSE06-D3(BJ)": -2.12, "rev-vdW-DF2": -1.96, "RPBE": -1.49, "ωB97M-V": -2.05}, "agreement": "The slab's 4 methods with dispersion agree on the sign, and span 0.16 eV, or 8% of r²SCAN+rVV10's value. RPBE, without dispersion, has the same sign as r²SCAN+rVV10.", "zero_point_term_to_add_eV": {"r²SCAN+rVV10": 0.13}}, {"quantity": "reaction energy", "definition": "The energy of the products apart less that of the reactants apart. It's negative where the step releases energy. The surface after was relaxed from this path's end, and may not be in its lowest form.", "eV": {"r²SCAN+rVV10": -0.81, "HSE06-D3(BJ)": -0.71, "rev-vdW-DF2": -0.77, "RPBE": -0.53, "ωB97M-V": -0.77}, "agreement": "The slab's 4 methods with dispersion agree on the sign, and span 0.10 eV, or 12% of r²SCAN+rVV10's value. RPBE, without dispersion, has the same sign as r²SCAN+rVV10.", "zero_point_term_to_add_eV": {"r²SCAN+rVV10": -0.16}}, {"quantity": "reaction energy to the lowest product found", "definition": "The same equation's energy, to the lowest product of a separate search over sites and conformers, which a learned potential proposed and DFT relaxed. No path to that product was calculated. This case's series take this value. In it Al2 is bonded to N23, N6, N22 and N115; N115 is bonded to H118, H117, Al2 and Al3.", "eV": {"r²SCAN+rVV10": -1.04, "HSE06-D3(BJ)": -0.93, "rev-vdW-DF2": -1.02, "RPBE": -0.76, "ωB97M-V": -0.98}, "agreement": "The slab's 4 methods with dispersion agree on the sign, and span 0.11 eV, or 11% of r²SCAN+rVV10's value. RPBE, without dispersion, has the same sign as r²SCAN+rVV10."}, {"quantity": "reaction energy before anything leaves", "definition": "The energy of the path's end less that of the reactants apart.", "eV": {"r²SCAN+rVV10": -1.1, "HSE06-D3(BJ)": -1.03, "rev-vdW-DF2": -0.98, "RPBE": -0.57, "ωB97M-V": -1.05}, "agreement": "The slab's 4 methods with dispersion agree on the sign, and span 0.12 eV, or 11% of r²SCAN+rVV10's value. RPBE, without dispersion, has the same sign as r²SCAN+rVV10.", "zero_point_term_to_add_eV": {"r²SCAN+rVV10": -0.03}}, {"quantity": "desorption energy of what leaves", "definition": "The energy of the products apart less that of the path's end. It includes the surface's relaxation afterwards, and no barrier to it was searched for.", "eV": {"r²SCAN+rVV10": 0.28, "HSE06-D3(BJ)": 0.32, "rev-vdW-DF2": 0.21, "RPBE": 0.04, "ωB97M-V": 0.28}, "agreement": "The slab's 4 methods with dispersion agree on the sign, and span 0.11 eV, or 39% of r²SCAN+rVV10's value. RPBE, without dispersion, has the same sign as r²SCAN+rVV10.", "zero_point_term_to_add_eV": {"r²SCAN+rVV10": -0.13}}], "notes": ["No rate is given, since the barrier or the vibrations that were calculated don't support one."], "states": {"about": "All of these are r²SCAN+rVV10's, unless a key names another method. An atom's number is its place in the cell, and a bonded neighbour is any atom within about 1.3 times the sum of the covalent radii, which at a saddle can be a mere contact. Energies count from the surface before the step, with any arriving gas far away. An imaginary wavenumber is from DFT's curvature along a direction that the optimiser's model gave, so its size is a lower limit. Stiff vibrations are the harmonic ones above 1300 cm⁻¹, of the atoms around the reacting bonds alone. A slab's gap and edges are those of the whole thin slab at its k-points, surface states and underside included, so they aren't the material's own. Those points omit Γ, so they can overstate even the slab's gap, and serve only to compare states. Where a molecule has no bound empty level, its LUMO is a state of its box. The dipole is the whole cell's, and is positive where its positive end is on top.", "in_order": [{"state": "the surface before the step", "is": "a minimum", "lengths_Å": {"Al2–H113": 1.59}, "stiff_vibrations_per_cm": [1872, 3441], "bonded_neighbours_Å": {"Al2": "H113 1.59, N22 1.90, N23 1.90, N6 1.93", "H113": "Al2 1.59"}, "bader_charges_e": {"Al2": 2.45, "H113": -0.77}, "gap_eV": {"r²SCAN+rVV10": 3.35, "HSE06-D3(BJ)": 4.08}, "band_edges_from_the_vacuum_eV": {"r²SCAN+rVV10": {"highest_filled": -5.85, "lowest_empty": -2.5}, "HSE06-D3(BJ)": {"highest_filled": -6.33, "lowest_empty": -2.25}}, "dipole_e_Å": 0.86}, {"state": "the arriving gas", "is": "a molecule of NH₃", "lengths_Å": {"N115–H116": 1.01}, "stiff_vibrations_per_cm": [1670, 1671, 3473, 3592, 3595], "bonded_neighbours_Å": {"N115": "H116 1.01, H117 1.01, H118 1.01", "H116": "N115 1.01"}, "bader_charges_e": {"N115": -1.05, "H116": 0.35}, "homo_lumo_gap_eV": {"r²SCAN+rVV10": 6.23, "HSE06-D3(BJ)": 6.76}}, {"state": "the adsorbed complex", "is": "a minimum off the path, the lowest that was found with the gas whole, which may lie at another site", "energy_eV": -2.1, "lengths_Å": {"N115–H116": 1.02, "N115–Al3": 1.98, "H118–Al3": 2.42}, "stiff_vibrations_per_cm": [1606, 1668, 1784, 2998, 3391, 3445, 3552], "bonded_neighbours_Å": {"Al3": "N7 1.80, N23 1.88, N24 1.89, N115 1.98", "N115": "H117 1.01, H116 1.02, H118 1.04, Al3 1.98", "H116": "N115 1.02", "H118": "N115 1.04"}, "bader_charges_e": {"Al3": 2.5, "N115": -1.34, "H116": 0.43, "H118": 0.47, "sum over the atoms from the gas": -0.04}, "gap_eV": {"r²SCAN+rVV10": 3.24, "HSE06-D3(BJ)": 3.98}, "dipole_e_Å": 1.3, "other_bonds_since_the_reactants": "Al3–N115 formed"}, {"state": "the path's start", "is": "a minimum", "energy_eV": -1.74, "lengths_Å": {"H116–H113": 1.85, "N115–H116": 1.03, "Al2–H113": 3.41, "N115–Al2": 1.96}, "other_bonds_since_the_reactants": "Al1–H113 formed"}, {"state": "the saddle", "is": "a saddle", "energy_eV": -1.05, "lengths_Å": {"H116–H113": 0.76, "N115–H116": 2.74, "Al2–H113": 3.78, "N115–Al2": 1.8}, "angles_deg": {"N115–H116–H113": 130, "Al2–H113–H116": 48}, "imaginary_wavenumber_per_cm": 297, "stiff_vibrations_per_cm": [1550, 3439, 3550, 3641, 4108], "bonded_neighbours_Å": {"Al2": "N115 1.80, N22 1.90, N23 1.90, N6 1.92", "H113": "H116 0.76", "N115": "H117 1.01, H118 1.01, Al2 1.80", "H116": "H113 0.76"}, "bader_charges_e": {"Al2": 2.52, "H113": -0.09, "N115": -1.56, "H116": 0.05}, "gap_eV": {"r²SCAN+rVV10": 3.31, "HSE06-D3(BJ)": 4.13}, "dipole_e_Å": 1.15}, {"state": "the path's end", "is": "a minimum", "energy_eV": -1.1, "lengths_Å": {"H116–H113": 0.77, "N115–H116": 3.32, "Al2–H113": 3.57, "N115–Al2": 1.8}, "stiff_vibrations_per_cm": [1552, 3441, 3560, 3655, 3946], "bonded_neighbours_Å": {"Al2": "N115 1.80, N23 1.90, N22 1.90, N6 1.92", "H113": "H116 0.77", "N115": "H117 1.01, H118 1.01, Al2 1.80", "H116": "H113 0.77"}, "bader_charges_e": {"Al2": 2.52, "H113": -0.11, "N115": -1.56, "H116": 0.07}, "gap_eV": {"r²SCAN+rVV10": 3.22, "HSE06-D3(BJ)": 4.06}, "dipole_e_Å": 1.14}, {"state": "the surface after the step", "is": "a minimum", "lengths_Å": {"N115–Al2": 1.8}, "stiff_vibrations_per_cm": [1553, 3441, 3565, 3657], "bonded_neighbours_Å": {"Al2": "N115 1.80, N22 1.90, N23 1.90, N6 1.92", "N115": "H117 1.01, H118 1.01, Al2 1.80"}, "bader_charges_e": {"Al2": 2.52, "N115": -1.57}, "gap_eV": {"r²SCAN+rVV10": 3.18, "HSE06-D3(BJ)": 4.01}, "band_edges_from_the_vacuum_eV": {"r²SCAN+rVV10": {"highest_filled": -5.49, "lowest_empty": -2.3}, "HSE06-D3(BJ)": {"highest_filled": -6.08, "lowest_empty": -2.07}}, "dipole_e_Å": 1.03}, {"state": "the leaving gas", "is": "a molecule of H₂", "lengths_Å": {"H116–H113": 0.74}, "stiff_vibrations_per_cm": [4432], "bonded_neighbours_Å": {"H113": "H116 0.74", "H116": "H113 0.74"}, "bader_charges_e": {"H113": 0.0, "H116": 0.0}, "homo_lumo_gap_eV": {"r²SCAN+rVV10": 10.91, "HSE06-D3(BJ)": 11.49}}]}, "structures": {"about": "Positions in Å of the reacting groups and the atoms that hold them, with the vacuum along +z. The slab is periodic in its plane, so two bonded atoms may be printed a cell apart. The minima and saddles are r²SCAN+rVV10's.", "the path's start": "Al1 1.56 2.55 13.85; Al2 4.63 2.44 13.70; N6 4.66 4.32 13.75; N22 3.09 1.88 12.87; N23 6.20 1.88 12.88; H113 1.69 2.01 15.38; N115 4.46 1.67 15.49; H116 3.48 1.78 15.78; H117 5.07 1.92 16.26; H118 4.59 0.66 15.25", "the saddle": "Al1 1.58 2.57 13.60; Al2 4.65 2.42 13.84; N6 4.66 4.33 13.73; N22 3.11 1.88 12.87; N23 6.19 1.88 12.86; H113 1.32 2.13 15.60; N115 4.59 1.99 15.59; H116 1.88 1.63 15.49; H117 4.78 2.60 16.37; H118 4.71 1.02 15.87", "the path's end": "Al1 1.58 2.56 13.60; Al2 4.66 2.42 13.84; N6 4.66 4.34 13.73; N22 3.12 1.88 12.88; N23 6.19 1.87 12.86; H113 1.56 1.90 15.53; N115 4.72 2.02 15.59; H116 1.52 1.21 15.20; H117 4.78 2.66 16.37; H118 4.76 1.07 15.92"}, "notes_on_the_results": {"doubts": ["At the path's start Al2–H113 parted already. No saddle was located for that, and one may lie higher.", "At the saddle none of the step's own bonds is clearly forming or breaking: each is either well beyond a bond's length or little changed by the unstable mode, in which H116 moves most. So it's either a very loose saddle or that of another motion on the way, such as a group's turning. Values that rest on it are this path's, and a better path may lie lower.", "In the adsorbed complex, from which the barrier counts, the gas is bonded to Al3 and not to the reacting site. It binds there by 2.10 eV in r²SCAN+rVV10, so much of that value may be its release, and not the reaction's own barrier."]}, "run_times": ["relaxations with the learned potential PET-MAD and D3(BJ) (114 atoms): 47 s on 8 vCPUs (AMD EPYC).", "search for the step's paths with the learned potential PET-MAD and D3(BJ), 2 runs (118 atoms): 2,053 to 3,212 s each on 16 vCPUs (AMD EPYC).", "r²SCAN+rVV10 relaxation in our DFT code, with the learned potential PET-MAD choosing the steps, 6 runs (114 to 118 atoms): 42 to 260 s each on 16 vCPUs (AMD EPYC, Intel Xeon).", "r²SCAN+rVV10 single point in our DFT code, with a search for lower electronic states, 9 runs (114 to 118 atoms): 57 to 157 s each on 16 vCPUs (AMD EPYC, Intel Xeon).", "r²SCAN+rVV10 relaxation of a molecule in our DFT code, with the learned potential PET-MAD choosing the steps, 2 runs (2 to 4 atoms): 12 to 43 s each on 8 vCPUs (AMD EPYC, Intel Xeon).", "r²SCAN+rVV10 single point of a molecule in our DFT code, with a search for lower electronic states, 2 runs (2 to 4 atoms): 13 to 63 s each on 8 vCPUs (AMD EPYC, Intel Xeon).", "r²SCAN+rVV10 search for saddles and their ends in our DFT code, with the learned potential PET-MAD choosing the steps (118 atoms): 369 s on 16 vCPUs (AMD EPYC).", "search for the lowest product with the learned potential PET-MAD and D3(BJ), 2 runs (118 atoms): 206 to 242 s each on 16 vCPUs (AMD EPYC).", "rev-vdW-DF2 single point in our DFT code, with a search for lower electronic states, 2 runs (114 to 116 atoms): 70 to 103 s each on 16 vCPUs (AMD EPYC, Intel Xeon).", "RPBE single point in our DFT code, with a search for lower electronic states, 2 runs (114 to 116 atoms): 46 to 62 s each on 16 vCPUs (AMD EPYC, Intel Xeon).", "HSE06-D3(BJ) single point in our DFT code, with a search for lower electronic states (116 atoms): 22 s on one H100.", "ωB97M-V single point in our DFT code, with a search for lower electronic states (116 atoms): 40 s on one H100.", "rev-vdW-DF2 single point of a molecule in our DFT code, with a search for lower electronic states, 2 runs (2 to 4 atoms): 10 to 33 s each on 8 vCPUs (AMD EPYC, Intel Xeon).", "RPBE single point of a molecule in our DFT code, with a search for lower electronic states, 2 runs (2 to 4 atoms): 6 to 7 s each on 8 vCPUs (AMD EPYC, AMD EPYC 9755).", "HSE06-D3(BJ) single point of a molecule in our DFT code, with a search for lower electronic states, 2 runs (2 to 4 atoms): 11 to 24 s each on 8 vCPUs (AMD EPYC, Intel Xeon).", "ωB97M-V single point of a molecule in our DFT code, with a search for lower electronic states, 2 runs (2 to 4 atoms): 32 to 51 s each on 8 vCPUs (AMD EPYC, AMD EPYC 9755).", "HSE06-D3(BJ) single point in our DFT code, with a search for lower electronic states (114 atoms): 16 s on one H200.", "ωB97M-V single point in our DFT code, with a search for lower electronic states (114 atoms): 33 s on one H200.", "rev-vdW-DF2 single points on 4 structures in our DFT code, with a search for lower electronic states (118 atoms): 494 s on 16 vCPUs (Intel Xeon).", "RPBE single points on 4 structures in our DFT code, with a search for lower electronic states (118 atoms): 174 s on 16 vCPUs (AMD EPYC).", "HSE06-D3(BJ) single points on 4 structures in our DFT code, with a search for lower electronic states (118 atoms): 78 s on one H100.", "ωB97M-V single points on 4 structures in our DFT code, with a search for lower electronic states (118 atoms): 165 s on one H100.", "r²SCAN+rVV10 force constants by finite differences in our DFT code, 5 runs (114 to 118 atoms): 383 to 1,109 s each on 16 vCPUs (AMD EPYC, Intel Xeon).", "r²SCAN+rVV10 force constants by finite differences in our DFT code, 2 runs (2 to 4 atoms): 28 to 40 s each on 8 vCPUs (AMD EPYC, AMD EPYC 9755)."]}